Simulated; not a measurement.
{"formula": "Fe3B0.25C0.75", "space_group": "Pnma", "property": "random alloy", "of": {"alloy": "Fe3B1-xCx", "x": 0.75}, "method": {"name": "r²SCAN on a special quasirandom cell of 64 atoms, at 0 K and without the entropy of mixing", "program": "The DFT code, and icet 4.0 for the arrangement", "known_error": "We have no test on such alloys, and in our tests on eight alloys of two metals, the mixing energy missed the measured or fitted one by 17 meV per atom on average, and by 48 in Cu–Au."}, "notes": ["In our tests on metals, r²SCAN made strong magnets' moments 14% too large on average, and gave moments to many that have no magnetic order, which can also shift a mixing energy.", "The cell holds only 4 B atoms, so it is a rough stand-in for a random alloy.", "The distances are means over each shared site's 8 nearest atoms.", "r²SCAN puts the magnetic metals Cr, Fe and Co too low in energy beside many of their compounds, so one that has been made can seem unstable, most of all where that element is among its competing phases. In our tests, the formation energies of CoSb, Co₂P, Zr₂Co, HfCo₂, FeGe, FeSi and Cr₃Si lay about 0.1 to 0.2 eV per atom above measured ones, but those of Pt's alloys with Cr or Fe (CrPt₃, FePt, FePt₃ and Fe₃Pt) lay about as far below."], "structure": {"cell": {"a": 5.248, "b": 6.531, "c": 4.55}, "sites": [["Fe", "4c", 0.0354, 0.25, 0.1538], ["Fe", "8d", 0.1755, 0.0603, 0.6576], [{"B": 0.25, "C": 0.75}, "4c", 0.3759, 0.25, 0.9372]], "relaxed_in": "r²SCAN", "starting_structure": "one between the relaxed Fe3B and Fe3C, both begun in the structure of Fe3B, which is a calculated one from the Materials Project"}, "values": {"mixing_energy_meV_per_atom": 5.1, "interaction_parameter_eV_per_shared_site": 0.108, "formation_energy_eV_per_atom": 0.083, "net_spin_moment_μB_per_atom": 1.78, "mean_sizes_of_spin_moments_in_atomic_spheres_μB": {"Fe": 2.42, "C": 0.17, "B": 0.2}, "density_g_per_cm3": 7.64, "volume_Å3_per_atom": 9.74, "volume_above_vegards_law_percent": 0.4, "mean_nearest_neighbour_distances_Å": {"Fe–B": 2.14, "Fe–C": 2.1}}, "ground_state": {"method": "r²SCAN", "program": "dft", "energy_above_hull_meV_per_atom": 128}, "notes_on_the_results": {"notes": ["Among measured and predicted phases the hull is of Fe, Fe2B (I4/mcm) and C, and lies 123 meV per atom below the end members in this structure, from which the mixing energy is taken.", "The mixing energy takes the end members on the cell's own k-points, and would be 5.1 meV per atom with them on their usual meshes. In our tests on small cells of metals, the k-points left errors of up to 4 meV per atom in the mixing energy.", "The cell's spins were started in the ferromagnetic order that was found for Fe3C, but any on B as they lie in Fe3B. No other start was tried, so a lower state may exist, and a real alloy's spins may be disordered. The mixing energy is taken from each end member's own lowest state, which for Fe3B is ferromagnetic.", "Fe3C has no spin on some or all of the sites of B, whose spins were started all parallel, which needn't be their own order.", "The structure is the supercell's average, in Fe3B's symmetry, and the atoms lie up to 0.23 Å from its sites. A learned potential took the relaxation's first steps, and DFT finished it.", "The formation energy is relative to ferromagnetic bcc Fe, graphite and α-rhombohedral B."]}, "run_times": {"this_property": ["r²SCAN single point, 2 runs (16 atoms): 8 s (280 k-points, light settings) and 10 s (72 k-points, spin-polarised) on 4 vCPUs (AMD EPYC).", "r²SCAN single point, 17 runs (16 atoms, spin-polarised): from 7 s (240 k-points, light settings) to 54 s (560 k-points) on 16 vCPUs, summing to 5.0 min.", "r²SCAN relaxation, 4 runs (16 atoms, 240 k-points, spin-polarised): from 17 s (8 steps) to 49 s (11 steps) on 16 vCPUs, summing to 2.1 min.", "r²SCAN single point with band energies (16 atoms, 560 k-points, bands at 246 k-points, spin-polarised): 24 s on 16 vCPUs (AMD EPYC).", "The learned potential PET-OMat, first guess at the structure, which DFT may not use (16 atoms): 9 s on 4 vCPUs (AMD EPYC).", "r²SCAN single point, 3 runs (16 atoms): from 18 s (280 k-points, light settings) to 22 s (72 k-points, spin-polarised) on 4 vCPUs (Intel Xeon), summing to 62 s.", "r²SCAN single point, 26 runs (spin-polarised): from 7 s (16 atoms, 240 k-points, light settings) to 4.7 min (64 atoms, 150 k-points) on 16 vCPUs, summing to 14 min.", "r²SCAN relaxation, 9 runs (spin-polarised): from 12 s (16 atoms, 96 k-points, 2 steps) to 3.9 min (64 atoms, 4×4×4 k-mesh, 3 steps) on 16 vCPUs, summing to 8.1 min.", "r²SCAN single point with band energies (16 atoms, 560 k-points, bands at 250 k-points, spin-polarised): 32 s on 16 vCPUs (AMD EPYC).", "The learned potential PET-OMat, relaxations of the shaken end members, with the choice of their supercell (64 atoms): 42 s on 4 vCPUs (AMD EPYC).", "icet and the learned potential PET-OMat, search for a special quasirandom structure, and its relaxation to start DFT from (64 atoms): 50 s on 4 vCPUs (AMD EPYC).", "r²SCAN relaxation, unconverged, 2 runs (64 atoms, 4×4×4 k-mesh, spin-polarised, 6 steps): 7.1 to 9.3 min each on 16 vCPUs (AMD EPYC).", "Together these used 13 vCPU-hours.", "Its runs, timed or not, include those on its pure end members."]}}